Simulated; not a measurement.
{"formula": "C16H24Cl6N2Pt", "space_group": "P-1", "property": "electric field gradients and quadrupole couplings", "method": {"name": "r²SCAN+rVV10", "program": "dft", "known_error": "In our tests on 74 crystals, 83 quadrupole couplings of various elements lay typically 10% from the measured ones, and within 25% four times in five, though small ones can be far off."}, "notes": ["The gradients are for atoms at rest. Vzz is the tensor's principal value of largest size. A coupling is the size of eQVzz/h, for the isotope's tabulated quadrupole moment Q (Stone, IAEA, INDC(NDS)-0833, 2021). A site's number counts its element's sites in the structure's order.", "Spin–orbit coupling is left out, which can move the gradients at and beside Pt. In our tests it moved some heavy elements' by next to nothing, and Bi's in Bi₂Se₃ by over half.", "Our tests had no ²H, and no ¹⁴N in a molecule. Where water or a CH₃, NH₃ or NH₄ group turns, a measured coupling is an average, and can be far smaller.", "The remaining notes are on the crystal's structure and ground state.", "In a crystal of molecules, the gap in r²SCAN+rVV10 was typically 35 to 45% narrower than by G₀W₀ in our tests.", "With spin–orbit coupling a gap in r²SCAN+rVV10 is usually too narrow, so it needn't be nearer the real one than the gap without."], "caution": "Some of these results are doubtful; see the notes after them.", "values": {"sites": {"N": {"Vzz_1e21_V_per_m2": -2.81, "asymmetry": 0.68, "isotope": "14N", "quadrupole_coupling_size_MHz": 1.39, "highest_NQR_line_MHz": 1.28}, "H1": {"Vzz_1e21_V_per_m2": 2.73, "asymmetry": 0.04, "isotope": "2H", "quadrupole_coupling_size_MHz": 0.189, "highest_NQR_line_MHz": 0.143}, "H2": {"Vzz_1e21_V_per_m2": 2.68, "asymmetry": 0.04, "isotope": "2H", "quadrupole_coupling_size_MHz": 0.185, "highest_NQR_line_MHz": 0.141}, "H3": {"Vzz_1e21_V_per_m2": 2.76, "asymmetry": 0.05, "isotope": "2H", "quadrupole_coupling_size_MHz": 0.191, "highest_NQR_line_MHz": 0.145}, "H4": {"Vzz_1e21_V_per_m2": 2.72, "asymmetry": 0.04, "isotope": "2H", "quadrupole_coupling_size_MHz": 0.188, "highest_NQR_line_MHz": 0.143}, "H5": {"Vzz_1e21_V_per_m2": 2.77, "asymmetry": 0.08, "isotope": "2H", "quadrupole_coupling_size_MHz": 0.191, "highest_NQR_line_MHz": 0.147}, "H6": {"Vzz_1e21_V_per_m2": 2.82, "asymmetry": 0.08, "isotope": "2H", "quadrupole_coupling_size_MHz": 0.195, "highest_NQR_line_MHz": 0.15}, "H7": {"Vzz_1e21_V_per_m2": 2.78, "asymmetry": 0.05, "isotope": "2H", "quadrupole_coupling_size_MHz": 0.192, "highest_NQR_line_MHz": 0.147}, "H8": {"Vzz_1e21_V_per_m2": 2.89, "asymmetry": 0.18, "isotope": "2H", "quadrupole_coupling_size_MHz": 0.199, "highest_NQR_line_MHz": 0.159}, "H9": {"Vzz_1e21_V_per_m2": 2.81, "asymmetry": 0.04, "isotope": "2H", "quadrupole_coupling_size_MHz": 0.194, "highest_NQR_line_MHz": 0.148}, "H10": {"Vzz_1e21_V_per_m2": 2.79, "asymmetry": 0.03, "isotope": "2H", "quadrupole_coupling_size_MHz": 0.193, "highest_NQR_line_MHz": 0.146}, "H11": {"Vzz_1e21_V_per_m2": 2.73, "asymmetry": 0.05, "isotope": "2H", "quadrupole_coupling_size_MHz": 0.189, "highest_NQR_line_MHz": 0.144}, "H12": {"Vzz_1e21_V_per_m2": 2.61, "asymmetry": 0.03, "isotope": "2H", "quadrupole_coupling_size_MHz": 0.18, "highest_NQR_line_MHz": 0.137}, "Pt": {"Vzz_1e21_V_per_m2": null}, "C1": {"Vzz_1e21_V_per_m2": 1.08, "asymmetry": 0.88}, "C2": {"Vzz_1e21_V_per_m2": 4.59, "asymmetry": 0.06}, "C3": {"Vzz_1e21_V_per_m2": 2.51, "asymmetry": 0.2}, "C4": {"Vzz_1e21_V_per_m2": 2.21, "asymmetry": 0.13}, "C5": {"Vzz_1e21_V_per_m2": -3.5, "asymmetry": 0.79}, "C6": {"Vzz_1e21_V_per_m2": 1.32, "asymmetry": 0.27}, "C7": {"Vzz_1e21_V_per_m2": -3.42, "asymmetry": 0.84}, "C8": {"Vzz_1e21_V_per_m2": 1.28, "asymmetry": 0.18}, "Cl1": {"Vzz_1e21_V_per_m2": 28.2, "asymmetry": 0.04, "Vzz_axis": "towards a neighbouring Pt", "isotope": "35Cl", "quadrupole_coupling_size_MHz": 55.8, "highest_NQR_line_MHz": 27.9}, "Cl2": {"Vzz_1e21_V_per_m2": 27.5, "asymmetry": 0.02, "Vzz_axis": "towards a neighbouring Pt", "isotope": "35Cl", "quadrupole_coupling_size_MHz": 54.4, "highest_NQR_line_MHz": 27.2}, "Cl3": {"Vzz_1e21_V_per_m2": 26.5, "asymmetry": 0.13, "Vzz_axis": "towards a neighbouring Pt", "isotope": "35Cl", "quadrupole_coupling_size_MHz": 52.3, "highest_NQR_line_MHz": 26.2}}}, "structure": {"cell": {"a": 7.315, "b": 8.998, "c": 9.417, "alpha": 98.99, "beta": 109, "gamma": 109.21}, "sites": [["N", "2i", 0.2771, 0.7807, 0.6737], ["H", "2i", 0.1581, 0.443, 0.1861], ["H", "2i", 0.1332, 0.0246, 0.6558], ["H", "2i", 0.2024, 0.5682, 0.8314], ["H", "2i", 0.149, 0.6258, 0.1366], ["H", "2i", 0.2454, 0.8793, 0.3432], ["H", "2i", 0.2568, 0.439, 0.4622], ["H", "2i", 0.2758, 0.1031, 0.5432], ["H", "2i", 0.2848, 0.8301, 0.7827], ["H", "2i", 0.2423, 0.4151, 0.7169], ["H", "2i", 0.3917, 0.6102, 0.2228], ["H", "2i", 0.4099, 0.108, 0.7413], ["H", "2i", 0.4606, 0.599, 0.8499], ["Pt", "1a", 0, 0, 0], ["C", "2i", 0.2334, 0.5772, 0.2226], ["C", "2i", 0.2507, 0.6498, 0.3824], ["C", "2i", 0.2562, 0.8077, 0.4257], ["C", "2i", 0.2617, 0.5619, 0.4925], ["C", "2i", 0.2692, 0.873, 0.5732], ["C", "2i", 0.2724, 0.0372, 0.6305], ["C", "2i", 0.2761, 0.6292, 0.6401], ["C", "2i", 0.2948, 0.5471, 0.7659], ["Cl", "2i", 0.1656, 0.227, 0.9274], ["Cl", "2i", 0.1888, 0.1559, 0.2637], ["Cl", "2i", 0.2701, 0.9123, 0.0155]], "relaxed_in": "r²SCAN+rVV10", "starting_structure": "a measured one from the Crystallography Open Database"}, "ground_state": {"method": "r²SCAN+rVV10", "program": "dft", "energy_above_hull_meV_per_atom": 91, "magnetic_order": "none"}, "notes_on_the_results": {"notes": ["In 10²¹ V/m², Vzz comes out as −2.61 (asymmetry 0.47) at Pt. That isn't given as a value, since it's what is left of large parts that cancel, on which our codes have disagreed.", "By Löwdin's projections, Cl1's p orbital along the axis of Vzz holds 1.52 electrons, and the two across it 1.97 each on average; Cl2's p orbital along the axis of Vzz holds 1.52 electrons, and the two across it 1.97 each on average; Cl3's p orbital along the axis of Vzz holds 1.52 electrons, and the two across it 1.96 each on average. These counts move charge from anions to cations, so they compare only between sites with like neighbours, and to about 0.03 electron. In our tests such counts followed large changes of a gradient, but not always those of about 10%.", "Where the asymmetry is near 1, Vzz's sign and axis say little.", "The remaining notes are on the crystal's structure and ground state.", "Its volume ends 6% smaller than in the measured structure from which it began. The calculation leaves out thermal and zero-point expansion."]}, "run_times": {"this_property": ["r²SCAN+rVV10 single point with electric field gradients (49 atoms, 80 k-points): 16 s on 16 vCPUs (AMD EPYC).", "r²SCAN+rVV10 single point (49 atoms, 80 k-points): 17 s on 16 vCPUs (AMD EPYC).", "Together these used 8.8 vCPU-minutes."]}}